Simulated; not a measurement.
{"formula": "Ca3Pd6In2", "space_group": "Im-3m", "property": "optical response and colour of a metal", "method": {"name": "r²SCAN", "program": "dft", "known_error": "In our tests on 21 metals, its reflectance near 633 nm missed the measured one by 4 percentage points in the median, but by 19 to 28 in copper, TiN and AuAl₂, and in an earlier test by 38 in VN."}, "notes": ["The spectrum is that of independent particles, without local fields or spin–orbit coupling. The free electrons' damping isn't calculated, but taken as 0.1 eV. The transitions between bands are smeared by 0.1 eV, and their lifetimes, which would smooth peaks and dips, are left out.", "A reflectance is a flat surface's at normal incidence, and the colour is that of its mirror reflection in daylight. They and ε are means over polarisations. The film is free-standing and has that mean ε, and the sunlight is AM1.5G. The sphere is far smaller than the wavelength, and a value for a range is a mean over photon energy. The dip is the lowest clear local minimum from 390 to 750 nm, and its place is only rough.", "The lowest plasmon is taken as the first energy at which ε₁ rises through zero with an ε₂ under 2, or under 5 if that zero is sharp. The strongest peak of energy loss can lie far higher."], "values": {"unscreened_plasma_energy_of_free_electrons_eV": 3.35, "lowest_plasmon_eV": 6.35, "interband_onset_eV": null, "reflectance_percent": {"450 nm": 43, "550 nm": 55, "633 nm": 58, "650 nm": 57}, "permittivity_at_633_nm": {"ε1": -5.2, "ε2": 17}, "dip_in_reflectance": {"wavelength_nm": 440, "reflectance_percent": 43}, "interband_ε2": {"0.5 eV": 75, "0.75 eV": 35, "1 eV": 20, "1.25 eV": 25, "1.5 eV": 20, "2 eV": 16, "3 eV": 13, "5 eV": 3.4}, "plasmonic_quality_−ε1/ε2_at_633_nm": 0.31, "colour_CIELAB": {"L*": 79, "a*": 1, "b*": 11, "C*": 11}, "sunlight_absorbed_by_an_opaque_piece_percent": 41, "daylight_through_a_10_nm_film_percent": 33, "absorption_of_a_small_sphere_in_water_um2_per_um3": {"400 to 700 nm": 21, "700 to 1350 nm": 6.9}, "mean_interband_ε2_from_800_to_2500_nm": 30}, "structure": {"cell": {"a": 9.738}, "sites": [["Ca", "12e", 0.307, 0, 0], ["Pd", "24h", 0, 0.3342, 0.3342], ["In", "8c", 0.25, 0.25, 0.25]], "relaxed_in": "r²SCAN", "starting_structure": "a calculated one from the Alexandria database"}, "ground_state": {"method": "r²SCAN", "program": "dft", "energy_above_hull_meV_per_atom": 19, "magnetic_order": "none"}, "notes_on_the_results": {"notes": ["The mean ε₁ first rises through zero at 2.86 eV, but with an ε₂ of 11 that is too damped to count as a plasmon. The lowest zero that is sharp, or has little loss, is the plasmon at 6.35 eV.", "Up to 8 eV, the mean ε₂ of the transitions between bands has a local peak of 13 at 3.0 eV. It is already over 1 at 0.3 eV, the lowest energy that is looked at, so no onset is given. A clear window, in which it stays under 1 just above the plasmon, is looked for only where the plasmon lies under 5 eV.", "Between 0.5 and 5 eV, a small sphere of it in water absorbs with its most prominent peak at 4.52 eV, where its cross-section for each volume is 109 μm² per μm³ and ε is −2.0 + 3.8i. The sphere's plasmon needs ε₁ near −3.5 and a small ε₂."]}, "run_times": {"this_property": ["r²SCAN single point with independent-particle optics (22 atoms, 5×5×5 k-mesh, 386 bands, k·p interpolation between the k-points): 2.0 min on 4 vCPUs (AMD EPYC)."]}}